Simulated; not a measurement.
{"property": "migration barrier of a dopant or an impurity", "host": "CaF2", "host_structure": "fluorite-type", "guest": "As", "defect": "interstitial As", "charge": -1, "unpaired_electrons": 0, "choice_of_charge": "A rough first look in r²SCAN tried the charges +5, +3, +1 and −1. This one was taken as the lowest of those over part of the gap. It needn't be the stable one at a given Fermi level.", "definition": "The highest point of the lowest path that was found on which the guest can travel without end in at least one direction, counted from the defect's lowest form (a form is a relaxed local minimum), at a fixed charge and spin. As for diffusion in equilibrium, the path needn't pass through that form, though a guest that starts there has to get out of it first. The guest may take a host atom's site while that atom stays beside it (within 3.3 Å for the lowest form, unless the path has a lower one, and about 4.7 Å on the way, or 0.3 Å more in the larger cell). It leaves out the energy to form the defect, and any trapping at others.", "method": "Plane-wave PAW DFT in our DFT code, on the host's r²SCAN lattice, with the supercell fixed and all atoms free. Forms were relaxed from many starts and joined by climbing-image elastic bands, in r²SCAN at 420 eV, in 81 sites with one mean-value k-point. The search then went on from its low forms and hops in 324 sites with the Γ point. In all it took 57 relaxations and 56 bands in r²SCAN. r²SCAN's barrier is from single points on the deciding structures, at 520 eV with one mean-value k-point. HSE06's adds to each of those the change from r²SCAN to HSE06 in the 81-site cell, where both relaxed the forms and the bands. HSE06 had no search of its own. The barrier has no spin polarisation. Single points at 420 eV, with the searches' k-points, then tested the lowest form and the highest saddle against r²SCAN's triplet and, if that lay under 2.5 eV above, against a start with opposite spins. Warnings about magnetism can come from those. A charged cell has a uniform background, and no correction, which would nearly cancel in a barrier. There is no zero-point, thermal, spin–orbit or added dispersion term.", "known_errors": "Against measured barriers of interstitials, r²SCAN missed 13 in covalent semiconductors, mostly silicon, by 0.11 eV on average (at worst 0.75 too low); 5 of H, Li and He in TiO₂, SnO₂ and In₂O₃ by 0.42 eV on average (at worst 1.15 too low); and 10 loosely measured ones, most in nitrides, by 0.43 eV on average (at worst 1.15 too low). HSE06 did about as well. None was of a halogen or in HfO₂, ZrO₂ or Al₂O₃, and a measured barrier can include trapping or be along a harder direction. The search can miss a lower form or path. A second one, with other random starts and twice the effort, moved 3 of 97 barriers by over 0.1 eV. VASP, on the same structures, came within 0.02 eV of 18 r²SCAN barriers of closed-shell defects in hosts with a gap, on average, and 0.11 at worst.", "migration_barrier_eV": {"r2SCAN": 0.17, "HSE06": 0.17}, "r2SCAN_barrier_is_for_travel": "within the (1 1 1) plane", "directions": {"about": "These are r²SCAN's as relaxed, and those by extent count from form A. Directions and planes are in the conventional cell, and stand for their equivalents, which together may span more dimensions than one path does. All but the lowest had a lighter search, and so are upper bounds.", "r2SCAN_barriers_by_extent_of_travel_eV": {"within the (1 1 1) plane": 0.17, "in all three dimensions": 0.4}}, "path": {"about": "Structures and energies here are r²SCAN's as relaxed, before the final single points, and energies count from form A. A letter stands for all of a form's copies by symmetry, and a hop may be taken either way. Up to five of the lowest forms are listed, with those on the path. Other atoms than those named may lie well off their sites.", "forms": {"A": {"r2SCAN_energy_eV": 0.0, "is": "As between the sites, with a displaced F atom 2.1 Å from it. Nearest to the guest are 2 F at 2.09 to 2.26 Å and 2 Ca at 2.54 to 2.59 Å."}, "B": {"r2SCAN_energy_eV": 0.14, "is": "As between the sites. Nearest to the guest are 1 F at 2.02 Å."}, "C": {"r2SCAN_energy_eV": 0.25, "is": "As between the sites. Nearest to the guest are 2 F at 2.15 to 2.18 Å and 1 Ca at 2.62 Å."}, "D": {"r2SCAN_energy_eV": 1.37, "is": "As between the sites. Nearest to the guest are 2 F at 2.23 to 2.24 Å, 6 F at 2.75 Å and 6 Ca at 2.77 to 2.78 Å."}}, "hops": [{"hop": 1, "between": ["A", "A"], "largest_moves": "As by 1.5 Å", "r2SCAN_energies_along_it_eV": [0.0, 0.01, 0.06, 0.14, 0.17, 0.15, 0.09, 0.0], "is_the_highest": true}, {"hop": 2, "between": ["A", "A"], "largest_moves": "As by 0.8 Å, F by 0.6 Å and F by 0.6 Å", "r2SCAN_energies_along_it_eV": [0.0, 0.01, 0.01, 0.01, 0.0]}], "a_sequence_of_hops_that_repeats": [1, 2], "at_the_highest_saddle": "Nearest to the guest are 1 F at 1.98 Å."}, "r2SCAN_as_relaxed_by_sites_in_the_supercell_eV": {"81": 0.14, "324": 0.17, "81, for the larger cell's form and saddle": 0.14}, "structures": {"about": "The cells are the host's r²SCAN ones. The atoms are those within 4.5 Å of the guest, in Å from it, as r²SCAN relaxed them. The saddle needn't lie beside the lowest form.", "space_group": "Fm-3m (225)", "conventional_cell_ang": [[5.439, 0.0, 0.0], [0.0, 5.439, 0.0], [0.0, 0.0, 5.439]], "supercell_ang": [[0.0, 0.0, 16.316], [16.316, 0.0, 0.0], [0.0, 16.316, 0.0]], "lowest_form": ["As 0.00 0.00 0.00", "F 0.78 1.78 0.77", "F -0.61 -2.08 -0.63", "Ca 1.80 -0.36 1.76", "Ca -1.79 -0.41 -1.83", "Ca -1.42 2.32 1.20", "Ca 1.24 2.30 -1.43", "F 0.19 0.83 2.99", "F 3.00 0.87 0.12", "F -2.97 1.07 -0.24", "F -0.21 1.06 -2.99", "F 0.10 -1.87 2.66", "F 2.69 -1.86 0.07", "F -3.02 -1.69 -0.21", "F -0.18 -1.70 -3.05", "Ca -1.41 -3.04 1.24", "Ca 1.26 -3.04 -1.43", "F -0.16 3.82 -0.19", "F -2.72 1.00 2.59", "F 2.62 0.99 -2.76", "F -2.74 -1.73 2.59", "F 2.62 -1.73 -2.77", "Ca -1.35 -0.41 3.95", "Ca 3.99 -0.40 -1.39", "F 2.95 1.13 2.91", "Ca -4.12 -0.34 1.21", "Ca 1.24 -0.34 -4.16", "F -2.98 1.06 -3.01"], "highest_saddle": ["As 0.00 0.00 0.00", "F -1.02 -1.53 -0.73", "Ca -2.10 1.15 -0.94", "F 0.10 2.46 0.85", "Ca 1.34 -2.13 -0.96", "Ca 1.41 0.95 2.17", "Ca -1.42 -1.77 1.86", "F 2.91 -0.31 0.90", "F -3.07 -0.35 0.53", "F 0.58 -1.21 -2.86", "F -0.36 2.29 -2.15", "F -0.02 -3.32 0.66", "F -0.07 -0.45 3.37", "F 2.84 -0.56 -1.98", "F 2.69 2.32 0.64", "Ca 1.21 0.84 -3.38", "F -2.90 -0.39 -2.31", "Ca 1.21 3.58 -0.74", "F -2.94 2.45 0.61", "F 2.54 2.23 -2.09", "F -0.11 -3.51 -2.17", "Ca 3.98 0.88 -0.69", "F -0.08 2.29 3.44", "Ca -1.43 -1.88 -3.46", "F 2.70 -3.20 0.58", "F -2.84 -3.17 0.61", "F -2.82 -0.44 3.27", "Ca -1.44 3.65 1.99", "F 2.67 -0.47 3.49"]}, "warnings_in_any_run_including_those_set_aside": {"cutoff_below_recommended": "The cutoff of 420 eV is below the recommended 500 eV.", "neb_end_point": "The last end point is at least 0.065 eV higher than another geometry on the same side of the energy maximum, so the barrier from this end point is underestimated.", "barrier_in_doubt": "The path is highest at an end point, so it has no barrier, to the accuracy of force_tolerance.", "lost_moment": "An atom or the cell lost its initial magnetic moment."}, "run_times": ["a first look at one charge, with several r²SCAN relaxations side by side, in our DFT code (82 atoms): 134 s on 16 vCPUs (AMD EPYC).", "a stretch of the search, which is many r²SCAN relaxations and elastic bands, in our DFT code, 2 runs (82 to 325 atoms): 2,762 to 6,307 s each on 16 vCPUs (AMD EPYC).", "r²SCAN single point, in our DFT code, 2 runs (82 atoms): 22 to 27 s each on 16 vCPUs (AMD EPYC).", "r²SCAN single point, at the higher cutoff and on the finer mesh, in our DFT code, 4 runs (325 atoms): 152 to 181 s each on 16 vCPUs (AMD EPYC).", "relaxations in r²SCAN and then in HSE06, in our DFT code, 2 runs (82 atoms): 89 to 96 s each on 16 vCPUs (AMD EPYC).", "elastic bands in r²SCAN and then in HSE06, with their ends' relaxations, in our DFT code, 2 runs (82 atoms): 344 to 502 s each on 16 vCPUs (AMD EPYC).", "HSE06 single point, in our DFT code (82 atoms): 54 s on 16 vCPUs (AMD EPYC).", "r²SCAN single points that test a closed shell against spin-polarised states, in our DFT code (325 atoms): 594 s on 16 vCPUs (AMD EPYC).", "r²SCAN and HSE06 single points that test a closed shell against spin-polarised states, in our DFT code, 2 runs (82 atoms): 300 to 332 s each on 16 vCPUs (AMD EPYC)."]}